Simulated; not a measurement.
{"formula": "LaGaO3", "space_group": "R-3c", "property": "point defect", "of": {"defect": "F on O's site"}, "method": {"name": "r²SCAN supercell at one k-point, searched from several starting structures in PBEsol, corrected for its size, and set against HSE06's band edges", "program": "VASP 6.6.1, with our DFT code for the band edges and the permittivity, and pydefect 0.10.1 for the correction", "known_error": "Twenty donors' levels were 0.15 eV from measured ones on average, but the seven deeper than 0.1 eV were 0.4 off and the worst 1.4; formation energies were 0.5 eV off for Schottky and Frenkel pairs, nearly all in halides, and a like calculation of neutral oxygen vacancies was 0.8 eV off."}, "notes": ["Charges from +1 to −1 were calculated, in a supercell of 60 atoms whose images lie 9.5 Å apart. There, at one mean-value k-point, away from Γ, VASP relaxed nine defect structures with PBEsol, and then, with r²SCAN, the best at each charge that the defect held. A relaxation stops, often at its first step in the second functional, once it is predicted to gain under 4 meV more in the first or 8 meV in the second, and that gain is counted. One that runs out of steps may have up to 50 meV left. The size correction (after Kumagai and Oba) uses a static permittivity of 25 to 42 by axis.", "The remaining notes are on the crystal's structure and ground state.", "The gap in r²SCAN is typically 20 to 30% too narrow, by our tests."], "caution": "Some of these results are doubtful; see the notes after them.", "values": {"host_band_gap_eV": 5.47, "stable_charges": [1, -1], "transition_levels": [{"charges": "+1/-1", "above_valence_band_eV": 5.27, "below_conduction_band_eV": 0.2}], "formation_energy_with_fermi_level_at_valence_band_top_eV": {"+1": -2.55, "-1": 7.98}, "formation_energy_with_fermi_level_in_mid_gap_eV": 0.18, "growth_for_these_energies": {"favours_the_defect": "most", "chemical_potentials_from_elements_at_0_K_eV": {"F": -4.58, "O": -3.39}, "in_equilibrium_with": ["solid GaO from our own calculations", "solid LaOF from the Materials Project"]}}, "structure": {"cell": {"a": 5.531, "c": 13.351}, "sites": [["La", "6a", 0, 0, 0.25], ["Ga", "6b", 0, 0, 0], ["O", "18e", 0.4389, 0, 0.25]], "relaxed_in": "r²SCAN", "starting_structure": "a calculated one from the Materials Project"}, "ground_state": {"method": "r²SCAN", "program": "our DFT code", "energy_above_hull_meV_per_atom": 0, "magnetic_order": "none"}, "notes_on_the_results": {"notes": ["Aligned by the mean electrostatic potential, HSE06's valence-band top lies 0.75 eV below r²SCAN's, and its conduction-band bottom 0.28 eV above r²SCAN's, whose gap is 4.44 eV with the supercell's settings. Unless it is said below, a deep level stays put while those edges move, so its depth changes by that edge's shift.", "The level (+1/−1) takes more than one electron at once (negative U), and there the charge 0 lies 0.12 eV higher with its electron self-trapped (and its self-interaction taken out).", "At a charge of +1, it has 2 Ga at 2.11 Å and 3 La at 2.52 to 2.83 Å, where O had 2 Ga at 1.98 Å and 3 La at 2.43 to 2.76 Å. At a charge of −1, it has 1 Ga at 1.93 Å and 2 La at 2.32 to 2.39 Å, where O had 2 Ga at 1.98 Å and 3 La at 2.43 to 2.76 Å (of which 1 La is now 3.65 Å away and 1 Ga is now 2.48 Å away), and lies 0.9 Å off the site.", "Much of the conduction-band bottom lies on La, whose 4f levels r²SCAN misplaces, so the defect's levels are less sure than usual.", "These further numbers aren't settled. The distortion that traps the electron costs 1.75 eV, so that its light would peak at 3.63 eV.", "With the Fermi level at the valence-band top, the formation energy is 2.83 eV at a charge of 0. By these runs that charge is never stable.", "F₂ and O₂ are taken as no richer than at 1000 K and 1 bar, and all else is at 0 K. With the Fermi level less than 2.55 eV above the valence-band top its energy is below zero, so it would form until it had pushed the Fermi level back.", "Only the nearest neighbours are listed, so longer bonds may be left out. HSE06 often makes so wide a gap too narrow, by a few tenths of an eV or, in the widest, by over 2 eV, so levels may lie further from one edge or both than is given, and one just inside the true gap may be missed. The edges' error also passes into the formation energies of charged states, and of those with a shallow or localised carrier.", "Another form of this crystal is 1 meV per atom lower, so this one may be unstable to a distortion that this supercell can't hold."]}, "run_times": {"this_property": ["Our DFT code, r²SCAN single point (10 atoms, 80 k-points): 5 s on 4 vCPUs (AMD EPYC).", "Our DFT code, HSE06 single point with band energies (10 atoms, 50 k-points, bands at 1 k-point): 29 s on 16 vCPUs (AMD EPYC).", "Our DFT code, r²SCAN single point with band energies (10 atoms, 243 k-points, bands at 4 k-points): 6 s on 4 vCPUs (AMD EPYC).", "Our DFT code, r²SCAN DFPT Γ-point phonons, permittivity and Born charges with their ground state (10 atoms, 80 k-points, further k-points of its own for the field's response): 20 s on 16 vCPUs (AMD EPYC).", "pydefect, finite-size charge corrections, 12 runs: 2 to 3 s each on 4 vCPUs (AMD EPYC), summing to 27 s.", "Its runs, timed or not, include those on the perfect crystal, and any on an element, but not those behind its hull of competing phases."]}}